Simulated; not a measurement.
{"reaction": "Mg(iPr)Cl → MgCl + iPr", "what": "Loss of iPr from chloro(isopropyl)magnesium as a radical, in the gas", "ligands": {"iPr": "isopropyl"}, "about": "Each species is calculated as one uncharged molecule in vacuum, in its lowest form found, whatever its form in a real solid, liquid or vapour. Molecules are chosen to fill series, and some have never been made.", "series": ["Loss of iPr from M(iPr)Cl as a radical, in the gas", "Loss of X from MgClX as a radical, in the gas", "Loss of iPr from Mg(iPr)Z as a radical, in the gas"], "method": {"program": "The DFT code, in Gaussian basis sets, with all electrons and scalar relativity (X2C).", "structures": "Shapes, conformers and spins were searched with the learned potential OrbMol-v2. The lowest few of each spin were then relaxed in PBE0-D3(BJ), which also gave the harmonic vibrations. That used x2c-TZVPPall on C and H, and the energies' basis on other atoms.", "energies": "Single points on those structures, each with a search for lower electronic states, in x2c-TZVPPall (quadruple zeta from K on) with added diffuse functions, and with no counterpoise correction. Open shells are unrestricted, and so is a singlet where that lowers it. Each species has the spin that is lowest in ωB97M-V, which is the main method. ωB97M(2) is a double hybrid.", "CCSD(T)": "On restricted Hartree–Fock orbitals, in x2c-TZVPPall, plus MP2's change on going to x2c-QZVPPall with added diffuse functions. Hf to Hg instead have cc-pwCVTZ-PP and cc-pwCVQZ-PP, with core potentials. The valence is correlated, with any shells just under it, and the rest is frozen. It isn't extrapolated to a complete basis.", "thermal_terms": "An ideal gas at 1 bar, of rigid rotors with PBE0-D3(BJ)'s unscaled harmonic vibrations. The entropy of modes under about 100 cm⁻¹ is damped by Grimme's formula. Only one conformer counts, so entropies and free energies of floppy molecules are rough. All the methods share these terms, and the spin–orbit shift.", "charges_and_bond_orders": "Intrinsic charges and spin populations come from the DFT code's own form of intrinsic atomic orbitals, and bond orders are Wiberg–Mayer indices in similar orbitals.", "spin_orbit_coupling": "Only degenerate radicals' first-order lowering is counted, from their PBE0 orbitals, or for a free atom from the DFT code's built-in PBE atom."}, "check_against_measurements": "This reaction counts as unchecked, as the check had too few cases like it. On 36 measured main-group bond enthalpies (nearly all to H, halogens or alkyls, and none of them to Ga or In), ωB97M-V is off by a mean of 10 kJ/mol (3.1%), and passes the marks that were set beforehand.", "check_of_the_search": "Of 139 random reactions that were searched again, with 2.5 times the effort and other random starts, 0 of 263 species and 2 of 32 saddles came out over 4 kJ/mol lower. The largest fall in a barrier was 41 kJ/mol (13%). The reaction enthalpies moved by a mean of 0.1 kJ/mol (0.04%). That leaves out 1 whose repeat hadn't ended.", "products_less_reactants": {"enthalpy_at_298_K_kJ_per_mol": {"ωB97M-V": 220.4, "PBE0-D3(BJ)": 195.6, "r²SCAN-D4": 181.1, "ωB97M(2)": 209.3, "CCSD(T)": 217.9}, "agreement": "The 5 values agree on its sign. They span 39 kJ/mol, or 18% of ωB97M-V's.", "its_parts_kJ_per_mol": {"ωB97M-V electronic energy": 228.8, "spin–orbit shift": 0.0, "PBE0-D3(BJ) zero-point energy": -11.3, "heating to 298 K": 2.9}, "PBE0-D3(BJ)_entropy_at_298_K_J_per_mol_K": 161, "ωB97M-V_Gibbs_energy_at_1_bar_kJ_per_mol": {"298 K": 172, "500 K": 139, "700 K": 105}, "D3(BJ)_dispersion's_part_of_PBE0's_value_kJ_per_mol": 6.3}, "the_broken_bond_in_PBE0-D3(BJ)": {"ligand": "iPr", "distances_Å": {"Mg–C": 2.099}, "bond_order": 0.56, "relaxed_force_constant_N_per_m": 149, "ligand's_intrinsic_charge_e": -0.62, "ligand's_Bader_charge_e": -0.71, "electronic_energy_to_part_the_unrelaxed_fragments_kJ_per_mol": 244, "their_relaxation_afterwards_kJ_per_mol": {"the rest": 0, "the ligand": -41}}, "ceilings_on_the_rate": {"method": "A rough ceiling, as no path was searched: the equilibrium constant, times the rate at which the two products would rejoin if every collision of hard spheres 5 Å across did so, and at most kT/h. A barrier to rejoining, a change of spin or the need to line up makes the real rate lower, perhaps by powers of ten. It's the forward rate alone, in the high-pressure limit, so a small molecule at a reactor's pressure can be far slower, and a surface far faster. The rates aren't checked against measurements, and an error of 10 kJ/mol changes one 8-fold at 300 °C. The methods share their entropies, whose error can be tenfold too, and isn't in the spread.", "200 °C": {"log10_of_the_rate_per_s": {"ωB97M-V": -5.9, "PBE0-D3(BJ)": -3.2, "r²SCAN-D4": -1.6, "ωB97M(2)": -4.7, "CCSD(T)": -5.6}, "spread_across_methods_in_powers_of_ten": 4.3, "in_ωB97M-V": {"set_by": "the products' parting", "ΔH_kJ_per_mol": 220, "log10_of_the_prefactor_of_exp(−ΔH/RT)_per_s": 18.3}}, "300 °C": {"log10_of_the_rate_per_s": {"ωB97M-V": -1.7, "PBE0-D3(BJ)": 0.6, "r²SCAN-D4": 1.9, "ωB97M(2)": -0.7, "CCSD(T)": -1.5}, "spread_across_methods_in_powers_of_ten": 3.6, "in_ωB97M-V": {"set_by": "the products' parting", "ΔH_kJ_per_mol": 219, "log10_of_the_prefactor_of_exp(−ΔH/RT)_per_s": 18.3}}, "400 °C": {"log10_of_the_rate_per_s": {"ωB97M-V": 1.3, "PBE0-D3(BJ)": 3.2, "r²SCAN-D4": 4.3, "ωB97M(2)": 2.1, "CCSD(T)": 1.5}, "spread_across_methods_in_powers_of_ten": 3.1, "in_ωB97M-V": {"set_by": "the products' parting", "ΔH_kJ_per_mol": 218, "log10_of_the_prefactor_of_exp(−ΔH/RT)_per_s": 18.2}}}, "species": [{"species": "Mg(iPr)Cl", "name": "chloro(isopropyl)magnesium", "formula": "C3H7ClMg", "spin": "singlet", "starts_relaxed": {"by the learned potential": 24, "by DFT, until clearly higher": 1}, "in_PBE0-D3(BJ)": {"bonds_to_the_centre": [{"ligand": "iPr", "count": 1, "distances_Å": {"Mg–C": 2.099}, "bond_order": 0.56, "relaxed_force_constant_N_per_m": 149, "ligand's_intrinsic_charge_e": -0.62}, {"ligand": "Cl", "count": 1, "distances_Å": {"Mg–Cl": 2.196}, "bond_order": 0.33, "relaxed_force_constant_N_per_m": 187, "ligand's_intrinsic_charge_e": -0.82}], "angles_degrees": {"C–Mg–Cl": [179]}, "centre's_charge_e": {"intrinsic": 1.44, "Bader": 1.58}, "dipole_moment_D": 2.37, "highest_filled_level_eV": -6.63, "orbital_gap_eV": 5.47, "zero_point_energy_kJ_per_mol": 245.0, "entropy_at_298_K_J_per_mol_K": 359, "strongest_harmonic_infrared_bands_[cm⁻¹,km/mol]": [[199, 39], [585, 84], [2991, 138], [3058, 62], [3092, 65]], "atoms_Å": "Mg 0.000 0.000 0.000; C -2.229 -0.189 -2.043; C -0.738 0.133 -1.960; C -0.443 1.483 -2.611; H -2.587 -0.146 -3.081; H -2.835 0.526 -1.478; H -2.469 -1.186 -1.664; H -0.199 -0.636 -2.527; H 0.625 1.710 -2.647; H -0.932 2.308 -2.082; H -0.814 1.515 -3.645; Cl 0.758 -0.127 2.058"}}, {"species": "MgCl", "name": "magnesium monochloride", "formula": "ClMg", "spin": "doublet", "⟨S²⟩_in_ωB97M-V": 0.751, "starts_relaxed": {"by the learned potential": 8, "by DFT, until clearly higher": 1}, "in_PBE0-D3(BJ)": {"bonds_to_the_centre": [{"ligand": "Cl", "count": 1, "distances_Å": {"Mg–Cl": 2.211}, "bond_order": 0.33, "relaxed_force_constant_N_per_m": 173, "ligand's_intrinsic_charge_e": -0.87}], "centre's_charge_e": {"intrinsic": 0.87, "Bader": 0.87}, "centre's_intrinsic_spin_population": 0.88, "dipole_moment_D": 3.41, "highest_filled_level_eV": -5.79, "orbital_gap_eV": 2.95, "zero_point_energy_kJ_per_mol": 2.7, "entropy_at_298_K_J_per_mol_K": 234, "strongest_harmonic_infrared_bands_[cm⁻¹,km/mol]": [[452, 73]], "atoms_Å": "Mg 0.000 0.000 0.000; Cl 0.024 0.766 2.074"}}, {"species": "iPr", "name": "isopropyl radical", "formula": "C3H7", "smiles": "C[CH]C", "spin": "doublet", "⟨S²⟩_in_ωB97M-V": 0.754}], "run_times": ["search over shapes, conformers and spins, with the learned potential OrbMol-v2, 3 runs (2 to 12 atoms): 12 to 31 s each on 4 vCPUs (AMD EPYC, Intel Xeon).", "PBE0-D3(BJ) relaxations and vibrations, in the DFT code, 3 runs (2 to 12 atoms): 15 to 76 s each on 4 vCPUs (AMD EPYC).", "single points in four functionals, with PBE0's charges and bond orders, in the DFT code, 3 runs (2 to 12 atoms): 14 to 91 s each on 4 vCPUs (AMD EPYC).", "CCSD(T) in a triple-zeta basis, and MP2 in a quadruple-zeta one, in the DFT code (12 atoms): 38 s on 16 vCPUs (AMD EPYC).", "CCSD(T) in a triple-zeta basis, and MP2 in a quadruple-zeta one, in the DFT code (2 atoms): 9 s on 4 vCPUs (AMD EPYC).", "CCSD(T) in a triple-zeta basis, and MP2 in a quadruple-zeta one, in the DFT code (10 atoms): 24 s on 8 vCPUs (AMD EPYC).", "PBE0-D3(BJ) single points of the two unrelaxed fragments, in the DFT code (2 atoms): 6 s on 4 vCPUs (AMD EPYC)."]}